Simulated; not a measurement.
{"formula": "Ca4PuSe5", "space_group": "I4/mmm", "property": "Bader charges", "method": {"name": "r²SCAN+rVV10, with Bader's analysis of the density", "program": "our DFT code", "known_error": "In our tests on over 100 crystals, our DFT code's and VASP's mean charges of an element differed by 0.01 e in the median, and by about 0.3 e at most, in perchlorates, where our DFT code's match a calculation with all the electrons."}, "notes": ["Sites are numbered by element in the order of the structure's list, and are given only where an element's atoms differ by 0.05 e or more.", "A Bader charge is not an oxidation state: in a salt it's usually smaller, and in an alloy it also counts how the atoms share the space.", "Our own script averages the atoms' charges, and gives any maximum of the density on a bond between two like atoms of a non-metal or metalloid to those atoms.", "Electrons between the atoms, as in an electride, count as an atom's unless the density has a maximum there.", "The values leave out spin–orbit coupling.", "The remaining notes are on the crystal's structure and ground state.", "A partly filled 5f shell has several states in r²SCAN, and a calculation can end in one that is up to 0.1 eV per atom above the lowest, with another gap and another ranking of the magnetic orders. In our tests, r²SCAN's volumes for metals with moments on plutonium ran from 6% too small to 10% too large.", "The ground state's moments on plutonium are the spins alone, without the orbital moments that spin–orbit coupling brings. The real moments on plutonium, and their order, may be quite different, and in many such metals they vanish.", "DFT can miss strong correlation in the 5f bands of plutonium, so the real states at the Fermi level may be quite different.", "r²SCAN+rVV10 can give a metal moments that are too large, or that the real one lacks, and can choose the wrong order."], "caution": "The crystal's structure or ground state is in some doubt; see the notes after the results.", "structure": {"cell": {"a": 4.173, "c": 29.654}, "sites": [["Ca", "4e", 0, 0, 0.2005], ["Ca", "4e", 0, 0, 0.3994], ["Pu", "2a", 0, 0, 0], ["Se", "2b", 0, 0, 0.5], ["Se", "4e", 0, 0, 0.101], ["Se", "4e", 0, 0, 0.3]], "relaxed_in": "r²SCAN+rVV10", "starting_structure": "a calculated one from the Alexandria database"}, "values": {"mean_charges_e": {"Ca": 1.49, "Pu": 1.44, "Se": -1.48}, "charges_of_unlike_sites_e": {"Se1": -1.42, "Se2": -1.48, "Se3": -1.5}, "mean_basin_volumes_Å3": {"Ca": 13.8, "Pu": 22.8, "Se": 36.1}}, "ground_state": {"method": "r²SCAN+rVV10", "program": "our DFT code", "energy_above_hull_meV_per_atom": 18, "magnetic_order": "antiferromagnetic", "kind_of_order_is_decided_in_this_method": false}, "notes_on_the_results": {"notes": ["The remaining notes are on the crystal's structure and ground state.", "The magnetic order is undecided, since the lowest states are too close to rank with confidence.", "Spin–orbit coupling takes the ground state's density of states at the Fermi level from 0.16 to 0.58 per eV per atom. So large a change may come from a sharp peak, and is then unreliable."]}, "run_times": {"this_property": ["Our DFT code, r²SCAN+rVV10 single point with Bader charges (20 atoms, 200 k-points, spin-polarised): 2.2 min on 16 vCPUs (Intel Xeon)."]}}